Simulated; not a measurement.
{"series": "on β-Si₃N₄(0001) with 6.0 NH₂ and 6.0 NH per nm²: NH₃ replaces one NMe₂ of grafted Ti(NMe₂)₄ after another", "what_changes": "the number of ligands already replaced", "about": "These values are gathered from the members' own records, and the series may have further members that aren't given here. A pair of members is compared in the methods that have both. The methods disagree on it if two put it in opposite orders, each by more than any stated margin, and it's otherwise too close to tell if one is within that margin. Signs are counted likewise. A percentage is null where the mean size is within the margin. Agreement between methods doesn't show that they're right.", "quantities": [{"quantity": "the barrier from the lowest earlier minimum on the surface to the saddle, in eV", "methods_and_checks": ["Plane-wave PAW DFT on slabs in VASP 6.6.1, with no zero-point terms. A learned potential proposed the structures, r²SCAN+rVV10 converged them, and any other method is a single point on those. This sort of step missed our check against measurements. Against 4 measured apparent activation energies, of silanes with silica's OH and of water with Al–CH₃, with zero-point terms added, r²SCAN+rVV10 was off by 0.27 eV on average (31% of their mean size), and too low in 2. On the same structures the error was 0.26 eV (30%) in HSE06-D3(BJ), 0.28 eV (33%) in rev-vdW-DF2, 0.48 eV (56%) in RPBE. Of 5 differences over 0.3 eV between those cases, r²SCAN+rVV10 had the right sign in 3, and was off by 0.45 eV (55%) on average. One reference was measured in supercritical CO₂, and one is our slope through two measured rates. No barrier of a metal precursor, or on a nitride, was checked. As a rough test of energies, one molecule's ligand exchanges in r²SCAN+rVV10 released this share of a whole cycle's measured heat, which includes the film's condensation: 72% for Al₂O₃. These checks, and any counts of repeated searches, are from calculations in our DFT code, another code. On our DFT code's structures for 81 cases, VASP's barriers and energies differed from that code's by a mean 0.016 eV in r²SCAN+rVV10 (1.4% of their mean size), by 0.009 eV or less in HSE06-D3(BJ) and RPBE (under 1%), and by 0.031 eV in rev-vdW-DF2 (3%). In the 38 quickest of 64 cases that were repeated whole, r²SCAN+rVV10's values differed by a median 0.013 eV (1%). But three of those searches ended with another path or site, and had values up to fourfold, or 1.5 eV, apart. RPBE has no dispersion term, so can put a state that dispersion binds, as it does a large adsorbed molecule, far too high. The methods' agreement is therefore also counted without it. A value “on a cluster” is a hybrid's on the slab, corrected to the named method on a cluster that is cut from it, and so isn't independent of that hybrid's."], "members": [{"member": "1", "r²SCAN+rVV10": 0.93, "CCSD(T) on a cluster": 1.07, "HSE06-D3(BJ)": 1.02, "rev-vdW-DF2": 0.95, "RPBE": 1.26, "ωB97M-V on a cluster": 1.08}, {"member": "2", "r²SCAN+rVV10": 0.98, "CCSD(T) on a cluster": 1.1, "HSE06-D3(BJ)": 1.0, "rev-vdW-DF2": 0.97, "RPBE": 1.13, "ωB97M-V on a cluster": 1.08}], "agreement": {"margin": 0.03, "all methods but CCSD(T) on a cluster and RPBE and ωB97M-V on a cluster": {"on_each_member's_sign": {"agree": 2, "disagree": 0}, "on_each_pair's_order": {"agree": 0, "disagree": 0, "too_close_to_tell": 1}}, "all methods": {"on_each_member's_sign": {"agree": 2, "disagree": 0}, "on_each_pair's_order": {"agree": 0, "disagree": 1}}, "HSE06-D3(BJ) against r²SCAN+rVV10": {"on_each_member's_sign": {"agree": 2, "disagree": 0}, "on_each_pair's_order": {"agree": 0, "disagree": 0, "too_close_to_tell": 1}, "mean_difference": 0.055, "mean_absolute_difference_as_percent_of_the_mean_size": 5.8, "mean_absolute_difference_in_changes_between_members_as_percent_of_their_mean_size": 140.0}, "rev-vdW-DF2 against r²SCAN+rVV10": {"on_each_member's_sign": {"agree": 2, "disagree": 0}, "on_each_pair's_order": {"agree": 0, "disagree": 0, "too_close_to_tell": 1}, "mean_difference": 0.005, "mean_absolute_difference_as_percent_of_the_mean_size": 1.6, "mean_absolute_difference_in_changes_between_members_as_percent_of_their_mean_size": 60.0}, "CCSD(T) on a cluster against r²SCAN+rVV10": {"on_each_member's_sign": {"agree": 2, "disagree": 0}, "on_each_pair's_order": {"agree": 0, "disagree": 0, "too_close_to_tell": 1}, "mean_difference": 0.13, "mean_absolute_difference_as_percent_of_the_mean_size": 13.6, "mean_absolute_difference_in_changes_between_members_as_percent_of_their_mean_size": 40.0}, "RPBE against r²SCAN+rVV10": {"on_each_member's_sign": {"agree": 2, "disagree": 0}, "on_each_pair's_order": {"agree": 0, "disagree": 1}, "mean_difference": 0.24, "mean_absolute_difference_as_percent_of_the_mean_size": 25.1, "mean_absolute_difference_in_changes_between_members_as_percent_of_their_mean_size": 360.0}, "ωB97M-V on a cluster against r²SCAN+rVV10": {"on_each_member's_sign": {"agree": 2, "disagree": 0}, "on_each_pair's_order": {"agree": 0, "disagree": 0, "too_close_to_tell": 1}, "mean_difference": 0.125, "mean_absolute_difference_as_percent_of_the_mean_size": 13.1, "mean_absolute_difference_in_changes_between_members_as_percent_of_their_mean_size": 100.0}}}, {"quantity": "the largest rise on the whole way from the reactants to the products, any desorption included, in eV", "methods_and_checks": ["Plane-wave PAW DFT on slabs in VASP 6.6.1, with no zero-point terms. A learned potential proposed the structures, r²SCAN+rVV10 converged them, and any other method is a single point on those. This sort of step missed our check against measurements. Against 4 measured apparent activation energies, of silanes with silica's OH and of water with Al–CH₃, with zero-point terms added, r²SCAN+rVV10 was off by 0.27 eV on average (31% of their mean size), and too low in 2. On the same structures the error was 0.26 eV (30%) in HSE06-D3(BJ), 0.28 eV (33%) in rev-vdW-DF2, 0.48 eV (56%) in RPBE. Of 5 differences over 0.3 eV between those cases, r²SCAN+rVV10 had the right sign in 3, and was off by 0.45 eV (55%) on average. One reference was measured in supercritical CO₂, and one is our slope through two measured rates. No barrier of a metal precursor, or on a nitride, was checked. As a rough test of energies, one molecule's ligand exchanges in r²SCAN+rVV10 released this share of a whole cycle's measured heat, which includes the film's condensation: 72% for Al₂O₃. These checks, and any counts of repeated searches, are from calculations in our DFT code, another code. On our DFT code's structures for 81 cases, VASP's barriers and energies differed from that code's by a mean 0.016 eV in r²SCAN+rVV10 (1.4% of their mean size), by 0.009 eV or less in HSE06-D3(BJ) and RPBE (under 1%), and by 0.031 eV in rev-vdW-DF2 (3%). In the 38 quickest of 64 cases that were repeated whole, r²SCAN+rVV10's values differed by a median 0.013 eV (1%). But three of those searches ended with another path or site, and had values up to fourfold, or 1.5 eV, apart. RPBE has no dispersion term, so can put a state that dispersion binds, as it does a large adsorbed molecule, far too high. The methods' agreement is therefore also counted without it. A value “on a cluster” is a hybrid's on the slab, corrected to the named method on a cluster that is cut from it, and so isn't independent of that hybrid's."], "members": [{"member": "1", "r²SCAN+rVV10": 0.93, "CCSD(T) on a cluster": 1.07, "HSE06-D3(BJ)": 1.02, "rev-vdW-DF2": 0.95, "RPBE": 1.3, "ωB97M-V on a cluster": 1.08}, {"member": "2", "r²SCAN+rVV10": 0.98, "CCSD(T) on a cluster": 1.1, "HSE06-D3(BJ)": 1.0, "rev-vdW-DF2": 0.97, "RPBE": 1.23, "ωB97M-V on a cluster": 1.08}], "agreement": {"margin": 0.03, "all methods but CCSD(T) on a cluster and RPBE and ωB97M-V on a cluster": {"on_each_member's_sign": {"agree": 2, "disagree": 0}, "on_each_pair's_order": {"agree": 0, "disagree": 0, "too_close_to_tell": 1}}, "all methods": {"on_each_member's_sign": {"agree": 2, "disagree": 0}, "on_each_pair's_order": {"agree": 0, "disagree": 1}}, "HSE06-D3(BJ) against r²SCAN+rVV10": {"on_each_member's_sign": {"agree": 2, "disagree": 0}, "on_each_pair's_order": {"agree": 0, "disagree": 0, "too_close_to_tell": 1}, "mean_difference": 0.055, "mean_absolute_difference_as_percent_of_the_mean_size": 5.8, "mean_absolute_difference_in_changes_between_members_as_percent_of_their_mean_size": 140.0}, "rev-vdW-DF2 against r²SCAN+rVV10": {"on_each_member's_sign": {"agree": 2, "disagree": 0}, "on_each_pair's_order": {"agree": 0, "disagree": 0, "too_close_to_tell": 1}, "mean_difference": 0.005, "mean_absolute_difference_as_percent_of_the_mean_size": 1.6, "mean_absolute_difference_in_changes_between_members_as_percent_of_their_mean_size": 60.0}, "CCSD(T) on a cluster against r²SCAN+rVV10": {"on_each_member's_sign": {"agree": 2, "disagree": 0}, "on_each_pair's_order": {"agree": 0, "disagree": 0, "too_close_to_tell": 1}, "mean_difference": 0.13, "mean_absolute_difference_as_percent_of_the_mean_size": 13.6, "mean_absolute_difference_in_changes_between_members_as_percent_of_their_mean_size": 40.0}, "RPBE against r²SCAN+rVV10": {"on_each_member's_sign": {"agree": 2, "disagree": 0}, "on_each_pair's_order": {"agree": 0, "disagree": 1}, "mean_difference": 0.31, "mean_absolute_difference_as_percent_of_the_mean_size": 32.5, "mean_absolute_difference_in_changes_between_members_as_percent_of_their_mean_size": 240.0}, "ωB97M-V on a cluster against r²SCAN+rVV10": {"on_each_member's_sign": {"agree": 2, "disagree": 0}, "on_each_pair's_order": {"agree": 0, "disagree": 0, "too_close_to_tell": 1}, "mean_difference": 0.125, "mean_absolute_difference_as_percent_of_the_mean_size": 13.1, "mean_absolute_difference_in_changes_between_members_as_percent_of_their_mean_size": 100.0}}}, {"quantity": "the saddle's energy from the gas, in eV", "methods_and_checks": ["Plane-wave PAW DFT on slabs in VASP 6.6.1, with no zero-point terms. A learned potential proposed the structures, r²SCAN+rVV10 converged them, and any other method is a single point on those. This sort of step missed our check against measurements. Against 4 measured apparent activation energies, of silanes with silica's OH and of water with Al–CH₃, with zero-point terms added, r²SCAN+rVV10 was off by 0.27 eV on average (31% of their mean size), and too low in 2. On the same structures the error was 0.26 eV (30%) in HSE06-D3(BJ), 0.28 eV (33%) in rev-vdW-DF2, 0.48 eV (56%) in RPBE. Of 5 differences over 0.3 eV between those cases, r²SCAN+rVV10 had the right sign in 3, and was off by 0.45 eV (55%) on average. One reference was measured in supercritical CO₂, and one is our slope through two measured rates. No barrier of a metal precursor, or on a nitride, was checked. As a rough test of energies, one molecule's ligand exchanges in r²SCAN+rVV10 released this share of a whole cycle's measured heat, which includes the film's condensation: 72% for Al₂O₃. These checks, and any counts of repeated searches, are from calculations in our DFT code, another code. On our DFT code's structures for 81 cases, VASP's barriers and energies differed from that code's by a mean 0.016 eV in r²SCAN+rVV10 (1.4% of their mean size), by 0.009 eV or less in HSE06-D3(BJ) and RPBE (under 1%), and by 0.031 eV in rev-vdW-DF2 (3%). In the 38 quickest of 64 cases that were repeated whole, r²SCAN+rVV10's values differed by a median 0.013 eV (1%). But three of those searches ended with another path or site, and had values up to fourfold, or 1.5 eV, apart. RPBE has no dispersion term, so can put a state that dispersion binds, as it does a large adsorbed molecule, far too high. The methods' agreement is therefore also counted without it. A value “on a cluster” is a hybrid's on the slab, corrected to the named method on a cluster that is cut from it, and so isn't independent of that hybrid's."], "members": [{"member": "1", "r²SCAN+rVV10": 0.57, "CCSD(T) on a cluster": 0.75, "HSE06-D3(BJ)": 0.69, "rev-vdW-DF2": 0.64, "RPBE": 1.3, "ωB97M-V on a cluster": 0.75}, {"member": "2", "r²SCAN+rVV10": 0.45, "CCSD(T) on a cluster": 0.55, "HSE06-D3(BJ)": 0.55, "rev-vdW-DF2": 0.54, "RPBE": 1.23, "ωB97M-V on a cluster": 0.58}], "agreement": {"margin": 0.03, "all methods but CCSD(T) on a cluster and RPBE and ωB97M-V on a cluster": {"on_each_member's_sign": {"agree": 2, "disagree": 0}, "on_each_pair's_order": {"agree": 1, "disagree": 0}}, "all methods": {"on_each_member's_sign": {"agree": 2, "disagree": 0}, "on_each_pair's_order": {"agree": 1, "disagree": 0}}, "HSE06-D3(BJ) against r²SCAN+rVV10": {"on_each_member's_sign": {"agree": 2, "disagree": 0}, "on_each_pair's_order": {"agree": 1, "disagree": 0}, "mean_difference": 0.11, "mean_absolute_difference_as_percent_of_the_mean_size": 21.6, "mean_absolute_difference_in_changes_between_members_as_percent_of_their_mean_size": 16.7}, "rev-vdW-DF2 against r²SCAN+rVV10": {"on_each_member's_sign": {"agree": 2, "disagree": 0}, "on_each_pair's_order": {"agree": 1, "disagree": 0}, "mean_difference": 0.08, "mean_absolute_difference_as_percent_of_the_mean_size": 15.7, "mean_absolute_difference_in_changes_between_members_as_percent_of_their_mean_size": 16.7}, "CCSD(T) on a cluster against r²SCAN+rVV10": {"on_each_member's_sign": {"agree": 2, "disagree": 0}, "on_each_pair's_order": {"agree": 1, "disagree": 0}, "mean_difference": 0.14, "mean_absolute_difference_as_percent_of_the_mean_size": 27.5, "mean_absolute_difference_in_changes_between_members_as_percent_of_their_mean_size": 66.7}, "RPBE against r²SCAN+rVV10": {"on_each_member's_sign": {"agree": 2, "disagree": 0}, "on_each_pair's_order": {"agree": 1, "disagree": 0}, "mean_difference": 0.755, "mean_absolute_difference_as_percent_of_the_mean_size": 148.0, "mean_absolute_difference_in_changes_between_members_as_percent_of_their_mean_size": 41.7}, "ωB97M-V on a cluster against r²SCAN+rVV10": {"on_each_member's_sign": {"agree": 2, "disagree": 0}, "on_each_pair's_order": {"agree": 1, "disagree": 0}, "mean_difference": 0.155, "mean_absolute_difference_as_percent_of_the_mean_size": 30.4, "mean_absolute_difference_in_changes_between_members_as_percent_of_their_mean_size": 41.7}}}, {"quantity": "the adsorption energy, in eV", "methods_and_checks": ["Plane-wave PAW DFT on slabs in VASP 6.6.1, with no zero-point terms. A learned potential proposed the structures, r²SCAN+rVV10 converged them, and any other method is a single point on those. This sort of step missed our check against measurements. Against 4 measured apparent activation energies, of silanes with silica's OH and of water with Al–CH₃, with zero-point terms added, r²SCAN+rVV10 was off by 0.27 eV on average (31% of their mean size), and too low in 2. On the same structures the error was 0.26 eV (30%) in HSE06-D3(BJ), 0.28 eV (33%) in rev-vdW-DF2, 0.48 eV (56%) in RPBE. Of 5 differences over 0.3 eV between those cases, r²SCAN+rVV10 had the right sign in 3, and was off by 0.45 eV (55%) on average. One reference was measured in supercritical CO₂, and one is our slope through two measured rates. No barrier of a metal precursor, or on a nitride, was checked. As a rough test of energies, one molecule's ligand exchanges in r²SCAN+rVV10 released this share of a whole cycle's measured heat, which includes the film's condensation: 72% for Al₂O₃. These checks, and any counts of repeated searches, are from calculations in our DFT code, another code. On our DFT code's structures for 81 cases, VASP's barriers and energies differed from that code's by a mean 0.016 eV in r²SCAN+rVV10 (1.4% of their mean size), by 0.009 eV or less in HSE06-D3(BJ) and RPBE (under 1%), and by 0.031 eV in rev-vdW-DF2 (3%). In the 38 quickest of 64 cases that were repeated whole, r²SCAN+rVV10's values differed by a median 0.013 eV (1%). But three of those searches ended with another path or site, and had values up to fourfold, or 1.5 eV, apart. RPBE has no dispersion term, so can put a state that dispersion binds, as it does a large adsorbed molecule, far too high. The methods' agreement is therefore also counted without it. A value “on a cluster” is a hybrid's on the slab, corrected to the named method on a cluster that is cut from it, and so isn't independent of that hybrid's."], "members": [{"member": "1", "r²SCAN+rVV10": -0.35, "CCSD(T) on a cluster": -0.33, "HSE06-D3(BJ)": -0.34, "rev-vdW-DF2": -0.31, "RPBE": 0.04, "ωB97M-V on a cluster": -0.33}, {"member": "2", "r²SCAN+rVV10": -0.53, "CCSD(T) on a cluster": -0.54, "HSE06-D3(BJ)": -0.45, "rev-vdW-DF2": -0.44, "RPBE": 0.1, "ωB97M-V on a cluster": -0.5}], "agreement": {"margin": 0.03, "all methods but CCSD(T) on a cluster and RPBE and ωB97M-V on a cluster": {"on_each_member's_sign": {"agree": 2, "disagree": 0}, "on_each_pair's_order": {"agree": 1, "disagree": 0}}, "all methods": {"on_each_member's_sign": {"agree": 0, "disagree": 2}, "on_each_pair's_order": {"agree": 0, "disagree": 1}}, "HSE06-D3(BJ) against r²SCAN+rVV10": {"on_each_member's_sign": {"agree": 2, "disagree": 0}, "on_each_pair's_order": {"agree": 1, "disagree": 0}, "mean_difference": 0.045, "mean_absolute_difference_as_percent_of_the_mean_size": 10.2, "mean_absolute_difference_in_changes_between_members_as_percent_of_their_mean_size": 38.9}, "rev-vdW-DF2 against r²SCAN+rVV10": {"on_each_member's_sign": {"agree": 2, "disagree": 0}, "on_each_pair's_order": {"agree": 1, "disagree": 0}, "mean_difference": 0.065, "mean_absolute_difference_as_percent_of_the_mean_size": 14.8, "mean_absolute_difference_in_changes_between_members_as_percent_of_their_mean_size": 27.8}, "CCSD(T) on a cluster against r²SCAN+rVV10": {"on_each_member's_sign": {"agree": 2, "disagree": 0}, "on_each_pair's_order": {"agree": 1, "disagree": 0}, "mean_difference": 0.005, "mean_absolute_difference_as_percent_of_the_mean_size": 3.4, "mean_absolute_difference_in_changes_between_members_as_percent_of_their_mean_size": 16.7}, "RPBE against r²SCAN+rVV10": {"on_each_member's_sign": {"agree": 0, "disagree": 2}, "on_each_pair's_order": {"agree": 0, "disagree": 1}, "mean_difference": 0.51, "mean_absolute_difference_as_percent_of_the_mean_size": 115.9, "mean_absolute_difference_in_changes_between_members_as_percent_of_their_mean_size": 133.3}, "ωB97M-V on a cluster against r²SCAN+rVV10": {"on_each_member's_sign": {"agree": 2, "disagree": 0}, "on_each_pair's_order": {"agree": 1, "disagree": 0}, "mean_difference": 0.025, "mean_absolute_difference_as_percent_of_the_mean_size": 5.7, "mean_absolute_difference_in_changes_between_members_as_percent_of_their_mean_size": 5.6}}}, {"quantity": "the reaction energy, in eV", "methods_and_checks": ["Plane-wave PAW DFT on slabs in VASP 6.6.1, with no zero-point terms. A learned potential proposed the structures, r²SCAN+rVV10 converged them, and any other method is a single point on those. This sort of step missed our check against measurements. Against 4 measured apparent activation energies, of silanes with silica's OH and of water with Al–CH₃, with zero-point terms added, r²SCAN+rVV10 was off by 0.27 eV on average (31% of their mean size), and too low in 2. On the same structures the error was 0.26 eV (30%) in HSE06-D3(BJ), 0.28 eV (33%) in rev-vdW-DF2, 0.48 eV (56%) in RPBE. Of 5 differences over 0.3 eV between those cases, r²SCAN+rVV10 had the right sign in 3, and was off by 0.45 eV (55%) on average. One reference was measured in supercritical CO₂, and one is our slope through two measured rates. No barrier of a metal precursor, or on a nitride, was checked. As a rough test of energies, one molecule's ligand exchanges in r²SCAN+rVV10 released this share of a whole cycle's measured heat, which includes the film's condensation: 72% for Al₂O₃. These checks, and any counts of repeated searches, are from calculations in our DFT code, another code. On our DFT code's structures for 81 cases, VASP's barriers and energies differed from that code's by a mean 0.016 eV in r²SCAN+rVV10 (1.4% of their mean size), by 0.009 eV or less in HSE06-D3(BJ) and RPBE (under 1%), and by 0.031 eV in rev-vdW-DF2 (3%). In the 38 quickest of 64 cases that were repeated whole, r²SCAN+rVV10's values differed by a median 0.013 eV (1%). But three of those searches ended with another path or site, and had values up to fourfold, or 1.5 eV, apart. RPBE has no dispersion term, so can put a state that dispersion binds, as it does a large adsorbed molecule, far too high. The methods' agreement is therefore also counted without it. A value “on a cluster” is a hybrid's on the slab, corrected to the named method on a cluster that is cut from it, and so isn't independent of that hybrid's."], "members": [{"member": "1", "r²SCAN+rVV10": 0.22, "HSE06-D3(BJ)": 0.19, "rev-vdW-DF2": 0.2, "RPBE": -0.16}, {"member": "2", "r²SCAN+rVV10": 0.31, "CCSD(T) on a cluster": 0.32, "HSE06-D3(BJ)": 0.29, "rev-vdW-DF2": 0.28, "RPBE": -0.04, "ωB97M-V on a cluster": 0.24}], "agreement": {"margin": 0.03, "all methods but RPBE and CCSD(T) on a cluster and ωB97M-V on a cluster": {"on_each_member's_sign": {"agree": 2, "disagree": 0}, "on_each_pair's_order": {"agree": 1, "disagree": 0}}, "all methods": {"on_each_member's_sign": {"agree": 0, "disagree": 2}, "on_each_pair's_order": {"agree": 1, "disagree": 0}}, "HSE06-D3(BJ) against r²SCAN+rVV10": {"on_each_member's_sign": {"agree": 2, "disagree": 0}, "on_each_pair's_order": {"agree": 1, "disagree": 0}, "mean_difference": -0.025, "mean_absolute_difference_as_percent_of_the_mean_size": 9.4, "mean_absolute_difference_in_changes_between_members_as_percent_of_their_mean_size": 11.1}, "rev-vdW-DF2 against r²SCAN+rVV10": {"on_each_member's_sign": {"agree": 2, "disagree": 0}, "on_each_pair's_order": {"agree": 1, "disagree": 0}, "mean_difference": -0.025, "mean_absolute_difference_as_percent_of_the_mean_size": 9.4, "mean_absolute_difference_in_changes_between_members_as_percent_of_their_mean_size": 11.1}, "RPBE against r²SCAN+rVV10": {"on_each_member's_sign": {"agree": 0, "disagree": 2}, "on_each_pair's_order": {"agree": 1, "disagree": 0}, "mean_difference": -0.365, "mean_absolute_difference_as_percent_of_the_mean_size": 137.7, "mean_absolute_difference_in_changes_between_members_as_percent_of_their_mean_size": 33.3}}}]}